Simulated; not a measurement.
{"material": "amorphous Nb₇₆Hf₂₄ oxide", "nominal_atomic_percent": {"Hf": 7.1, "Nb": 22.49, "O": 70.41}, "how_its_cells_were_made": "The learned potential PET-MAD-S 1.6 cooled 6 melts of about 98 atoms (starting temperature 3500 to 4000 K) at 78 to 89 K/ps, with its pressure corrected to DFT's, to 45% of their starting temperature, and then to 300 K in a few ps. VASP, in r²SCAN+rVV10 without spin, then relaxed each glass's atoms and volume at 0 K. Springs kept the hot anions from pairing. So fast a quench leaves more disorder than a real glass has, and the composition may really crystallise or unmix.", "cell": "Number 3 of 6. One cell's values scatter about the glass's.", "atoms_in_the_cell": {"Hf": 7, "Nb": 22, "O": 69}, "structure": {"method": "A learned potential's quench, last relaxed in r²SCAN+rVV10 by our DFT code.", "cubic_cell_side_angstrom": 11.46, "positions_angstrom": {"Hf": [[4.83, 2.67, 0.78], [0.52, 7.06, 7.71], [10.9, 6.02, 0.91], [5.71, 1.27, 8.73], [10.45, 8.94, 5.27], [11.46, 3.76, 9.64], [8.45, 2.35, 3.76]], "Nb": [[3.59, 7.41, 8.15], [6.86, 0.18, 0.43], [8.14, 6.75, 3.13], [5.38, 6.66, 5.44], [7.26, 10.89, 6.02], [2.96, 4.28, 7.05], [0.45, 9.29, 1.7], [6.41, 9.52, 9.24], [4.87, 3.26, 4.38], [6.39, 5.07, 8.56], [9.18, 0.84, 9.6], [5.65, 11.44, 3.45], [8.67, 3.46, 0.22], [11.44, 0.5, 7.11], [9.14, 10.42, 2.89], [10.11, 8.91, 10.28], [2.85, 10.85, 1.06], [3.21, 5.71, 0.03], [6.62, 5.87, 0.77], [11.25, 3.5, 6.07], [2.38, 1.11, 9.97], [8.8, 6.05, 6.58]], "O": [[0.25, 7.6, 5.82], [4.35, 3.43, 2.59], [4.33, 7.87, 6.36], [3.31, 1.33, 0.44], [1.26, 11.26, 1.81], [8.4, 5.71, 4.8], [10.59, 5.3, 6.63], [11.43, 10.29, 6.42], [4.08, 3.0, 6.21], [7.28, 10.63, 2.19], [7.26, 0.79, 4.34], [1.07, 2.29, 10.52], [6.34, 3.26, 8.69], [7.44, 0.18, 9.48], [9.64, 5.92, 2.46], [2.09, 8.4, 8.22], [9.52, 0.75, 3.08], [11.04, 2.85, 7.81], [4.54, 5.39, 7.81], [0.19, 5.63, 9.12], [1.52, 4.11, 5.69], [10.81, 8.44, 8.68], [9.81, 9.89, 1.28], [10.29, 11.04, 10.19], [4.69, 6.29, 1.04], [5.7, 1.34, 10.85], [11.04, 9.82, 3.52], [0.3, 9.26, 11.31], [9.49, 2.75, 9.89], [10.66, 4.15, 0.08], [7.45, 7.42, 1.36], [2.38, 9.04, 1.41], [8.28, 5.31, 8.31], [5.87, 10.21, 4.9], [2.55, 10.79, 10.62], [3.75, 3.99, 11.13], [0.37, 1.6, 5.69], [4.39, 5.17, 4.87], [9.15, 7.81, 6.56], [6.68, 0.93, 6.97], [2.31, 6.16, 7.19], [8.87, 3.19, 2.02], [8.25, 9.09, 9.9], [6.66, 3.64, 0.36], [5.13, 10.79, 8.75], [6.69, 6.1, 6.71], [9.74, 3.16, 4.99], [1.29, 0.53, 8.42], [8.95, 10.5, 5.25], [5.32, 8.04, 8.93], [4.41, 10.73, 2.22], [6.9, 5.26, 2.5], [8.43, 1.22, 0.13], [2.03, 3.7, 8.44], [9.62, 0.65, 7.74], [1.48, 5.65, 0.67], [8.89, 8.44, 3.7], [6.67, 3.29, 4.44], [7.2, 9.67, 7.44], [3.18, 6.6, 9.9], [6.13, 10.09, 11.16], [0.19, 7.53, 2.09], [3.79, 1.76, 8.98], [10.08, 7.26, 11.12], [8.43, 5.3, 0.07], [6.13, 5.78, 10.22], [6.09, 1.32, 1.87], [4.61, 1.3, 4.21], [6.31, 7.39, 4.11]]}}, "density": {"method": "The volume that VASP's r²SCAN+rVV10 gave after the learned potential's quench.", "known_error": "It was 4% from the measured density (root mean square) in 45 oxide glasses and dense films.", "g_per_cm3": 4.85}, "thermal_conductivity": {"method": "Calculated by the harmonic theory of Allen and Feldman, in r²SCAN+rVV10 without spin, by our plane-wave PAW DFT code. That relaxed the cell's atoms again at its volume, to 0.003 eV/Å, and found its force constants by perturbation theory, at 500 eV and Γ. They were interpolated to 4×4×4 wavevectors, with the long-ranged forces of the Born charges. A mode's diffusivity sums its couplings to the others by the heat flux, and we gave that sum's delta function a Gaussian's standard deviation of 1.1 meV, which is four spacings of the lower half of the modes. The modes have Bose–Einstein statistics, and the structure is frozen at every temperature. Anharmonicity, the long free paths of sound waves, any electrons' heat and a film's interfaces are left out.", "known_error": "It usually reads low, and it failed its check on films. For about 55 bulk oxide glasses at room temperature, it gave a median 0.8 of the measured value, and 0.65 to 1.1 for eight in ten. About a quarter of those were measured as diffusivities, which we multiplied by our own heat capacities. For 19 oxide and nitride films the median was 0.8 too, but that range was 0.5 to 1.6, and it predicted the changes between one laboratory's films no better than assuming none. In–Zn and In–Ga–Zn oxides read 0.45 to 0.75, and no oxide of Hf or Zr could be checked. Other temperatures are nearly unchecked, and the cold values can be much lower still, as Si₃N₄'s was at 100 K.", "cautions": ["Some of these results are doubtful; see the notes after them."], "at_300_k_w_per_m_k": 0.629, "along_x_y_and_z_at_300_k_w_per_m_k": [0.665, 0.559, 0.662], "by_temperature_w_per_m_k": {"100 K": 0.34, "150 K": 0.448, "200 K": 0.526, "250 K": 0.584, "300 K": 0.629, "400 K": 0.688, "500 K": 0.723, "600 K": 0.745}, "notes_on_the_results": {"cautions": ["In this cell, some interpolated modes away from Γ are imaginary, and are left out."]}}, "dielectric_response": {"method": "Perturbation theory in r²SCAN+rVV10 by our DFT code, on a shifted 2×2×2 mesh, with the ions' part from the harmonic modes at Γ. One soft mode can dominate that part in a cell.", "known_error": "These weren't themselves checked against measurements. In 356 oxide cells both constants were a median 2% above those of a method in VASP, whose static constant erred by about 25% against measured oxides. That one was 1.6 to 1.8 times too high for five of nine films with much La or Zr, and only 0.4 to 0.6 of the four highest measured constants, those of Nb₂O₅, SrTa₂O₆, LaLuO₃ and a bismuth borate.", "electronic_dielectric_constant": 4.03, "static_dielectric_constant": 17.7, "mean_born_charges_e": {"Hf": 5.6, "Nb": 5.66, "O": -2.37}}, "run_times": ["r²SCAN+rVV10 relaxation, perturbation theory with a field and Allen–Feldman sums in our DFT code (98 atoms): 691 s on 16 vCPUs (AMD EPYC)."]}